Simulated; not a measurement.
{"formula": "In5Br4Cl", "space_group": "R-3m", "property": "Bader charges", "method": {"name": "r²SCAN+rVV10, with Bader's analysis of the density", "program": "our DFT code", "known_error": "In our tests on over 100 crystals, our DFT code's and VASP's mean charges of an element differed by 0.01 e in the median, and by about 0.3 e at most, in perchlorates, where our DFT code's match a calculation with all the electrons."}, "notes": ["A Bader charge is not an oxidation state: in a salt it's usually smaller, and in an alloy it also counts how the atoms share the space.", "Our own script averages the atoms' charges, and gives any maximum of the density on a bond between two like atoms of a non-metal or metalloid to those atoms.", "The remaining notes are on the crystal's structure and ground state.", "The gap of a halide in r²SCAN+rVV10 is typically 25 to 35% too narrow, by our tests."], "structure": {"cell": {"a": 4.644, "c": 55.133}, "sites": [["In", "3a", 0, 0, 0], ["In", "6c", 0, 0, 0.1969], ["In", "6c", 0, 0, 0.4016], ["Br", "6c", 0, 0, 0.1024], ["Br", "6c", 0, 0, 0.2992], ["Cl", "3b", 0, 0, 0.5]], "relaxed_in": "r²SCAN+rVV10", "starting_structure": "a calculated one from the Alexandria database"}, "values": {"mean_charges_e": {"In": 0.73, "Br": -0.72, "Cl": -0.78}, "mean_basin_volumes_Å3": {"In": 31.1, "Br": 38.9, "Cl": 32.2}}, "ground_state": {"method": "r²SCAN+rVV10", "program": "our DFT code", "energy_above_hull_meV_per_atom": 80, "magnetic_order": "none"}, "run_times": {"this_property": ["Our DFT code, r²SCAN+rVV10 single point with Bader charges (10 atoms, 128 k-points): 27 s on 4 vCPUs (Intel Xeon)."]}}